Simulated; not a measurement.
{"step": "P(CH3)2* → PCH3* + CH3*", "face": "θ-CuAl₂(001)", "about": "Part of a network of reactions for the thermal atomic layer deposition of CuAl2 on itself. The slab was cut from the crystal at rev-vdW-DF2's lattice (a = 6.044, c = 4.870 Å), and is 7.1 Å thick, with its lowest 55% of atoms held and Al outermost. In rev-vdW-DF2 it had the lowest surface energy of 29 endings of 9 low-index faces that aren't polar, each in its smallest cell, at chemical potentials midway between those of the film's equilibria with its two neighbouring solids. In rev-vdW-DF2's tests of this slab with Cl, CO and an adatom, a finer k-mesh than the energies' moved an energy of adsorption by up to 0.07 eV (5.8%), a wider cell (where the site was the same) by 0.02 eV (1.8%), and more held layers by 0.10 eV (8.0%), where the percentages are of those energies' mean size. The film is taken to be this form of the crystal, though it may grow in another, or be amorphous.", "method": "Plane-wave PAW DFT in our DFT code. rev-vdW-DF2 made the structures and vibrations, from starts that learned potentials proposed, and r²SCAN+rVV10, optB88-vdW and RPBE are single points on those structures. optB88-vdW is close kin to rev-vdW-DF2, so their agreement shows little, and RPBE has no dispersion, so it binds large fragments too weakly. A star marks what is adsorbed. Each fragment is alone in its cell on a clean face, where a film that grows is crowded and rough. Energies are electronic, with no zero-point energy unless they say so. The slab is Al64Cu24, with its lowest 48 atoms held, in a cell of 1.46 nm² by 25 Å, with a dipole correction. Its k-mesh is 3×3 for structures and 3×3 for energies, which are extrapolated from a Gaussian smearing of 0.2 eV. Each energy had a search for lower electronic states. rev-vdW-DF2's also tested for a magnet, and the other methods have spin only where it found one. Wavenumbers are with the slab held still, so by the reduced mass the stretch of a bond to one of its atoms is too low, by up to about half where that atom is much the lighter. Reactants and products are each at their lowest found, and apart, from runs that aren't among those timed here. Atoms count as bonded within 1.22 times the sum of their covalent radii plus 0.1 Å, and hollows of different stacking aren't told apart.", "search": "The learned potential PET-MAD began 18 scans and 40 guesses with the bonds half made, and refined the lowest, which it also tried at 24 other places. Another learned potential climbed from 32 copies of the lowest tops. DFT tried 2 of the lowest paths, and a lower one may exist. Moves between sites and conformers are taken to be faster than the step. One calculator jumped between all these structures, which is the likely cause of any warning on its trajectory's energy.", "known_errors": ["Against 15 barriers of small molecules on Ru, Rh, Ir and NiAl, derived from measurements (three are those of functionals that match molecular beams, one of them RPBE), the mean absolute error was 0.41 eV (46% of the mean size) in rev-vdW-DF2, 0.50 (55%) in r²SCAN+rVV10, 0.35 (39%) in optB88-vdW and 0.16 (18%) in RPBE. On average rev-vdW-DF2 put the 7 from the gas 0.56 eV (77%) too low, the 5 splittings on the surface 0.29 eV (31%) too low and the 3 recombinations 0.28 eV (22%) too high. In rev-vdW-DF2, 29 differences between them of over 0.2 eV (0.87 on average) were 58% off, and 86% had the right sign. So rev-vdW-DF2 missed our pass mark (0.2 eV and 25%, with differences under 50% off and 85% right in sign). RPBE met it. Trends between faces are barely tested. No measured case had a halogen, a precursor or a large ligand, or was on Mo or a silicide.", "A random 162 steps were searched again on PET-MAD alone, about three times as hard and from another seed. In rev-vdW-DF2 its top was over 0.1 eV lower (about 14% of a typical barrier) in 24, and that much higher in 11. Only 10 of the lower ones were converged saddles that lead to the products, and those were at most 0.5 eV lower.", "As a test of the program alone, VASP made r²SCAN+rVV10 single points on the same structures for 1099 steps of smaller fragments without spin. Its barriers differed from our DFT code's by a mean 0.004 eV (0.6% of their mean size), and by at most 0.03."], "outcome": "The top is a saddle that was converged on DFT's forces, with a negative curvature along its mode. DFT relaxations from its two sides gave the structures before and after it. Those could stop at 0.05 eV/Å, so either may be a shelf and no true minimum.", "top_above_the_reactants_eV": {"rev-vdW-DF2": 1.39, "r²SCAN+rVV10": 1.44, "optB88-vdW": 1.38, "RPBE": 1.51, "range": "0.13 eV, 9% of their mean size (0.06 eV without RPBE)"}, "reaction_energy_eV": {"rev-vdW-DF2": -0.41, "r²SCAN+rVV10": -0.48, "optB88-vdW": -0.48, "RPBE": -0.48, "range": "0.07 eV, 15% of their mean size (0.07 eV without RPBE)", "signs": "agree"}, "rates": {"about": "By transition-state theory, at kT/h over the highest in free energy of the top and the two sides, with no tunnelling, diffusion or count of equivalent paths. Where two fragments meet, a constant is per site, and is to be multiplied by both coverages. The adsorbate's atoms vibrate harmonically on a rigid slab, with imaginary modes and those under 50 cm⁻¹ raised to that, which understates the entropy of what is loosely bound.", "°C": [200, 300, 400], "forward": {"rev-vdW-DF2_zero_point_change_to_the_top_eV": -0.09, "rev-vdW-DF2_prefactor_over_the_top_at_300_°C_per_s": "1.6e+13", "log10_rate_constant_per_s": {"rev-vdW-DF2": [-0.7, 1.8, 3.5], "r²SCAN+rVV10": [-1.3, 1.3, 3.1], "optB88-vdW": [-0.7, 1.8, 3.6], "RPBE": [-2.0, 0.7, 2.6], "range": [1.3, 1.1, 1.0], "range_without_RPBE": [0.6, 0.5, 0.5]}}, "backward": {"rev-vdW-DF2_zero_point_change_to_the_top_eV": -0.03, "rev-vdW-DF2_prefactor_over_the_top_at_300_°C_per_s": "2.2e+12", "log10_rate_constant_per_s": {"rev-vdW-DF2": [-6.6, -3.2, -0.9], "r²SCAN+rVV10": [-7.9, -4.3, -1.8], "optB88-vdW": [-7.3, -3.9, -1.4], "RPBE": [-8.5, -4.9, -2.3], "range": [1.9, 1.7, 1.4], "range_without_RPBE": [1.3, 1.1, 0.9]}}}, "in_rev-vdW-DF2": {"apart": {"P(CH3)2*": "P to 2 Al", "CH3*": "C to 1 Al", "PCH3*": "P to 3 Al"}, "along_the_path": {"before": {"eV_against_the_top_on_the_structures_mesh": -1.36, "parting_P5–C6_Å": 1.85, "bonded": "P to 2 Al"}, "top": {"eV_against_the_top_on_the_structures_mesh": 0.0, "parting_P5–C6_Å": 2.26, "bonded": "P to 3 Al; C to 1 Al"}, "after": {"eV_against_the_top_on_the_structures_mesh": -1.73, "parting_P5–C6_Å": 3.52, "bonded": "P to 3 Al; C to 1 Al"}}, "at_the_top": {"bonds_to_the_slab_Å": {"P5–Al(s)": [2.36, 2.36, 2.88], "C6–Al(s)": [2.4]}, "own_bonds_Å": {"C1–H2": 1.1, "C1–H3": 1.1, "C1–H4": 1.1, "C1–P5": 1.86, "P5–C6": 2.26, "C6–H7": 1.1, "C6–H8": 1.1, "C6–H9": 1.12}, "bader_charge_e": -1.34, "bader_charges_e": {"C1": -0.42, "H2": 0.04, "H3": 0.03, "H4": 0.03, "P5": -0.56, "C6": -0.46, "H7": 0.02, "H8": 0.02, "H9": -0.04}, "work_function_eV": {"clean": 4.06, "with_it": 3.68}, "largest_move_of_a_slab_atom_Å": 0.55, "wavenumbers_cm-1": "457i 28 85 95 104 175 183 217 293 295 581 653 662 839 850 1156 1254 1359 1392 1405 1406 2740 2951 2967 3034 3042 3047", "structure_Å": "C1 0.00 0.00 3.35; H2 -1.08 -0.16 3.45; H3 0.52 -0.59 4.12; H4 0.22 1.07 3.49; P5 0.53 -0.51 1.64; C6 2.02 -1.99 2.50; H7 2.53 -1.24 3.11; H8 1.27 -2.56 3.08; H9 2.81 -2.74 2.27; Al(s) -1.26 1.28 0.27; Al(s) -0.73 -1.84 0.16; Al(s) 1.86 0.76 0.16; Al(s) 2.53 -2.50 0.21"}}, "run_times": ["a search for a fragment's poses with the learned potential PET-MAD (97 atoms): 530 s on 16 vCPUs (AMD EPYC).", "a search for a step's saddles with the learned potential PET-MAD (97 atoms): 1,351 s on 16 vCPUs (AMD EPYC).", "rev-vdW-DF2 search for a saddle and its ends in our DFT code, with the learned potential PET-MAD choosing the steps (97 atoms): 2,019 s on 16 vCPUs (AMD EPYC).", "rev-vdW-DF2 relaxation of a slab in our DFT code (88 atoms): 45 s on 16 vCPUs (AMD EPYC).", "rev-vdW-DF2 single point on a slab in our DFT code, with a search for lower electronic states, 3 runs (88 to 97 atoms): 29 to 433 s each on 16 vCPUs (AMD EPYC).", "r²SCAN+rVV10 single point on a slab in our DFT code, with a search for lower electronic states, 2 runs (88 to 97 atoms): 112 to 192 s each on 16 vCPUs (AMD EPYC).", "optB88-vdW single point on a slab in our DFT code, with a search for lower electronic states, 2 runs (88 to 97 atoms): 32 to 75 s each on 16 vCPUs (AMD EPYC).", "RPBE single point on a slab in our DFT code, with a search for lower electronic states, 2 runs (88 to 97 atoms): 34 to 59 s each on 16 vCPUs (AMD EPYC).", "searches for saddles and their ends with a learned potential, and not DFT (97 atoms): 17 s on one shared H100.", "rev-vdW-DF2 force constants of an adsorbate by finite differences in our DFT code, 2 runs (97 atoms): 755 to 1,133 s each on 16 vCPUs (AMD EPYC)."]}